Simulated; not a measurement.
{"formula": "Mg3Te2Se", "space_group": "Cc", "property": "surface energy and band edges", "of": {"face": "(1 0 1)", "terminations": ["Mg, with MgTe2Se at 0.12 Å beneath it as cut", "Mg, with MgTe2Se at 0.12 Å beneath it as cut"]}, "method": {"name": "r²SCAN+rVV10 on a slab, with HSE06 for the band edges that are marked so", "program": "dft", "known_error": "In our tests on ten faces, ionisation energies were on average 0.4 eV off in HSE06 and 0.8 in r²SCAN, and up to 1.1 and 1.7 too low (MgO), and seven faces' affinities 0.3 and 0.4 eV off on average, and up to 0.9 and 1.2; the surface energy is untested."}, "notes": ["The cut breaks 4.8 Mg–Te (2.77 to 2.79 Å) and 2.4 Mg–Se (2.58 to 2.60 Å) bonds per nm², for the two new faces together.", "The slab's two sides end in the same planes, but their atoms may lie differently, so its energy and stress are their means, and any pair of numbers has one for each.", "The slab is bare and stoichiometric. A learned potential (PET-OMat) chose its cut and starting positions, from which r²SCAN+rVV10 relaxed it, with its middle held. A reconstruction may have been missed.", "The remaining notes are on the crystal's structure and ground state.", "The gap in r²SCAN+rVV10 is typically 20 to 30% too narrow, by our tests.", "With spin–orbit coupling a gap in r²SCAN+rVV10 is usually too narrow, so it needn't be nearer the real one than the gap without."], "values": {"mean_surface_energy_J_per_m2": 0.51, "ionisation_energy_eV": [6.15, 6.13], "electron_affinity_eV": [3.2, 3.18], "ionisation_energy_hse06_eV": [6.38, 6.36], "electron_affinity_hse06_eV": [3.18, 3.16], "mean_tensile_surface_stress_averaged_over_directions_N_per_m": 0.2, "outer_atoms_move_out_from_slab_middle_A": [{"Mg": -0.57}, {"Mg": -0.49}]}, "structure": {"cell": {"a": 7.672, "b": 13.301, "c": 7.658, "beta": 109.33}, "sites": [["Mg", "4a", 0, 0.0735, 0], ["Mg", "4a", 0.0055, 0.239, 0.5225], ["Mg", "4a", 0.0302, 0.416, 0.023], ["Te", "4a", 0.3851, 0.0843, 0.1393], ["Te", "4a", 0.3874, 0.254, 0.6392], ["Se", "4a", 0.3868, 0.4202, 0.1406]], "relaxed_in": "r²SCAN+rVV10", "starting_structure": "a calculated one from the Alexandria database", "slab": {"atoms": 96, "thickness_A": 17.7, "surface_cell": {"a": 12.51, "b": 13.3, "gamma": 90.0}}}, "ground_state": {"method": "r²SCAN+rVV10", "program": "dft", "energy_above_hull_meV_per_atom": 18, "magnetic_order": "none"}, "notes_on_the_results": {"notes": ["The values leave out spin–orbit coupling, which takes the crystal's gap from 2.94 to 2.75 eV, and can move both band edges."]}, "run_times": {"this_property": ["The learned potential PET-OMat, first guess at the structure, which DFT may not use (12 atoms): 7 s on 4 vCPUs (AMD EPYC).", "The learned potential PET-OMat, screening and relaxations of candidate slabs, 3 runs (at most 128 atoms): from 58 s (1 face) to 6.1 min (14 faces) on 16 vCPUs, summing to 8.8 min.", "r²SCAN+rVV10 single point, 17 runs: from 16 s (24 atoms, 24 k-points) to 7.9 min (72 atoms, 40 k-points, cell with vacuum) on 16 vCPUs (AMD EPYC), summing to 26 min.", "r²SCAN+rVV10 single point, 7 runs: from 17 s (12 atoms, 36 k-points) to 63 s (24 atoms, 9 k-points, cell with vacuum) on 4 vCPUs, summing to 3.6 min.", "r²SCAN+rVV10 relaxation in a fixed cell, 2 runs (24 atoms, 9 k-points, cell with vacuum, 4 steps): 1.8 to 3.8 min each on 4 vCPUs.", "r²SCAN+rVV10 relaxation in a fixed cell, 7 runs (cell with vacuum): from 34 s (24 atoms, 9 k-points, 4 steps) to 2.3 min (36 atoms, 25 k-points, 5 steps) on 16 vCPUs (AMD EPYC), summing to 7.9 min.", "r²SCAN+rVV10 single point with band energies, 4 runs (cell with vacuum): from 62 s (36 atoms, 9 k-points, bands at 20 k-points) to 5.6 min (96 atoms, 4 k-points, bands at 12 k-points) on 16 vCPUs, summing to 12 min.", "r²SCAN+rVV10 single point with band energies (12 atoms, 3×3×3 k-mesh, bands at 1 k-point): 13 s on 4 vCPUs (AMD EPYC).", "HSE06 single point with band energies (12 atoms, 3×3×3 k-mesh, bands at 3 k-points): 38 s on 16 vCPUs (AMD EPYC).", "HSE06 single point, 4 runs (cell with vacuum): from 4.2 min (24 atoms, 4 k-points) to 14 min (24 atoms, 9 k-points) on 16 vCPUs, summing to 28 min.", "Together these used 23 vCPU-hours.", "These runs were for 5 cuts of its faces together."]}}